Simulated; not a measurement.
{"fragment": "CCHCHO", "formula": "C3H2O", "face": "Co(0001)", "about": "Part of a network of reactions for the thermal atomic layer deposition of Co on itself. The slab was cut from the crystal at rev-vdW-DF2's lattice (a = 2.478, c = 4.003 Å), and is 6.0 Å thick, with its lowest 50% of atoms held. It's a magnet in rev-vdW-DF2, with up to 1.7 μB on an atom, and the learned potentials that proposed its structures take no spin. In rev-vdW-DF2's tests of this slab with Cl, CO and an adatom, a finer k-mesh than the energies' moved an energy of adsorption by up to 0.02 eV (1.2%), a wider cell (where the site was the same) by 0.01 eV (0.7%), and more held layers by 0.02 eV (0.9%), where the percentages are of those energies' mean size. r²SCAN+rVV10 makes the clean slab a stronger magnet than rev-vdW-DF2 does (1.80 μB an atom against 1.67), and can stand apart on it: counted from CH₄ and H₂, it puts a C atom 0.67 eV higher, against at most 0.13 on the pure metals without spin.", "method": "Plane-wave PAW DFT. rev-vdW-DF2 made the structures and vibrations, from starts that learned potentials proposed, and r²SCAN+rVV10, optB88-vdW and RPBE are single points on those structures. optB88-vdW is close kin to rev-vdW-DF2, so their agreement shows little, and RPBE has no dispersion, so it binds large fragments too weakly. A star marks what is adsorbed. Each fragment is alone in its cell on a clean face, where a film that grows is crowded and rough. Energies are electronic, with no zero-point energy unless they say so. The slab is Co64, with its lowest 32 atoms held, in a cell of 0.85 nm² by 22.5 Å, with a dipole correction. Its k-mesh is 2×2 shifted for structures and 3×3 shifted for energies, which are extrapolated from a Gaussian smearing of 0.2 eV. Each energy had a search for lower electronic states. rev-vdW-DF2's also tested for a magnet, and the other methods have spin only where it found one. Free molecules and solids were relaxed in rev-vdW-DF2 too, in cells and meshes of their own, and each method has one cutoff for them and the slab. Atoms count as bonded within 1.22 times the sum of their covalent radii plus 0.1 Å, and hollows of different stacking aren't told apart. Wavenumbers are with the slab held still, so by the reduced mass the stretch of a bond to one of its atoms is too low, by up to about half where that atom is much the lighter.", "search": "The learned potential PET-MAD relaxed 112 starts, which were made by docking it at random sites. It then tried 64 changes to the lowest. Another learned potential relaxed 144 more starts. DFT relaxed 5 of the proposed structures.", "known_errors": ["Against 9 binding energies of H, O and small molecules on Ru, Rh and Ir, derived from measurements, the mean absolute error was 0.33 eV (29% of the mean size) in rev-vdW-DF2, 0.49 (43%) in r²SCAN+rVV10, 0.33 (29%) in optB88-vdW and 0.29 (25%) in RPBE. In rev-vdW-DF2, all of them were too strong. RPBE's error is mostly that of NH₃ and two alkanes, which it binds too weakly or not at all. In rev-vdW-DF2, 7 differences between them of over 0.2 eV (0.61 on average) were 25% off, and 100% had the right sign. So rev-vdW-DF2 missed our pass mark (0.2 eV and 25%, with differences under 50% off and 85% right in sign). Trends between faces are barely tested. No measured case had a halogen, a precursor or a large ligand, or was on Mo or a compound.", "A random 75 early fragments were searched again, about three times as hard and from another seed. In rev-vdW-DF2 that found a state over 0.1 eV lower (3% of a mean formation energy) in 6 of them, by at most 0.8 eV. The larger ones among them had had about 50 to 65 starts on PET-MAD, where later ones have 112."], "formation_energy_eV": {"reaction": "3 CH4(g) + H2O(g) → CCHCHO* + 6 H2(g)", "rev-vdW-DF2": 3.54, "r²SCAN+rVV10": 4.28, "optB88-vdW": 3.48, "RPBE": 4.93, "range": "1.45 eV, 36% of their mean size (0.80 eV without RPBE)", "signs": "agree"}, "in_rev-vdW-DF2": {"bonded": "C to 3 Co; C to 1 Co; O to 1 Co", "bonds_to_the_slab_Å": {"C1–Co(s)": [1.84, 1.86, 1.9], "C2–Co(s)": [2.33], "O6–Co(s)": [1.95]}, "own_bonds_Å": {"C1–C2": 1.41, "C2–H3": 1.09, "C2–C4": 1.42, "C4–H5": 1.1, "C4–O6": 1.27}, "bader_charge_e": -0.84, "bader_charges_e": {"C1": -0.53, "C2": -0.09, "H3": 0.05, "C4": 0.79, "H5": 0.05, "O6": -1.11}, "work_function_eV": {"clean": 5.21, "with_it": 4.67}, "d_band_centre_of_the_bonded_atoms_when_clean_eV": -1.39, "moment_of_the_cell_μB": {"clean": 106.89, "with_it": 104.92}, "largest_move_of_a_slab_atom_Å": 0.14, "wavenumbers_cm-1": "80 144 168 264 323 355 466 481 745 783 912 1018 1177 1313 1350 1454 2946 3043", "poses_and_their_eV_above_it_on_the_structures_mesh": [["C to 3 Co; C to 1 Co; O to 1 Co", 0.0], ["C to 3 Co; O to 3 Co", 0.1], ["C to 3 Co; C to 1 Co (×2); O to 3 Co", 0.11], ["C to 3 Co (×2); C to 1 Co; H to 1 Co; O to 1 Co", 0.2], ["C to 3 Co; C to 1 Co (×2); O to 3 Co", 0.23]], "structure_Å": "C1 0.00 0.00 1.17; C2 0.79 -0.38 2.28; H3 0.43 -1.18 2.94; C4 1.93 0.34 2.72; H5 2.32 0.11 3.73; O6 2.57 1.23 2.07; Co(s) -1.27 -0.77 0.06; Co(s) 0.00 1.44 0.01; Co(s) 1.28 -0.83 0.04; Co(s) 2.50 1.42 0.13"}, "run_times": ["a search for a fragment's poses with the learned potential PET-MAD (70 atoms): 829 s on 16 vCPUs (Intel Xeon).", "relaxations with a learned potential, and not DFT (70 atoms): 25 s on one shared H100.", "rev-vdW-DF2 relaxation of a slab, 6 runs (64 to 70 atoms): 82 to 509 s each on 16 vCPUs (AMD EPYC, Intel Xeon).", "rev-vdW-DF2 single point on a slab, with a search for lower electronic states, 3 runs (64 to 70 atoms): 138 to 294 s each on 16 vCPUs (AMD EPYC, Intel Xeon).", "r²SCAN+rVV10 single point on a slab, with a search for lower electronic states, 2 runs (64 to 70 atoms): 241 to 291 s each on 16 vCPUs (AMD EPYC).", "optB88-vdW single point on a slab, with a search for lower electronic states, 2 runs (64 to 70 atoms): 184 to 277 s each on 16 vCPUs (AMD EPYC, Intel Xeon).", "RPBE single point on a slab, with a search for lower electronic states, 2 runs (64 to 70 atoms): 124 to 213 s each on 16 vCPUs (AMD EPYC, Intel Xeon).", "rev-vdW-DF2 force constants of an adsorbate by finite differences in the DFT code (70 atoms): 637 s on 16 vCPUs (AMD EPYC)."]}